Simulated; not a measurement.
{"formula": "C2H4CdN8O2", "space_group": "P-1", "property": "Bader charges", "method": {"name": "r²SCAN+rVV10, with Bader's analysis of the density", "program": "our DFT code", "known_error": "In our tests on over 100 crystals, our DFT code's and VASP's mean charges of an element differed by 0.01 e in the median, and by about 0.3 e at most, in perchlorates, where our DFT code's match a calculation with all the electrons."}, "notes": ["Sites are numbered by element in the order of the structure's list, and are given only where an element's atoms differ by 0.05 e or more.", "A Bader charge is not an oxidation state: in a salt it's usually smaller, and in an alloy it also counts how the atoms share the space.", "Our own script averages the atoms' charges, and gives any maximum of the density on a bond between two like atoms of a non-metal or metalloid to those atoms.", "The remaining notes are on the crystal's structure and ground state.", "The gap in r²SCAN+rVV10 is typically 20 to 30% too narrow, by our tests."], "structure": {"cell": {"a": 6.518, "b": 8.926, "c": 13.06, "alpha": 75.16, "beta": 81.02, "gamma": 68.21}, "sites": [["Cd", "2i", 0.2316, 0.4733, 0.2798], ["Cd", "2i", 0.2362, 0.9959, 0.2104], ["C", "2i", 0.2355, 0.642, 0.0382], ["C", "2i", 0.2417, 0.4796, 0.0364], ["C", "2i", 0.2603, 0.9807, 0.4533], ["C", "2i", 0.2649, 0.8175, 0.4552], ["O", "2i", 0.1465, 0.4175, 0.6959], ["O", "2i", 0.1464, 0.9507, 0.7475], ["O", "2i", 0.3687, 0.1153, 0.812], ["O", "2i", 0.3789, 0.6167, 0.7525], ["N", "2i", 0.2204, 0.6863, 0.13], ["N", "2i", 0.2239, 0.3714, 0.1262], ["N", "2i", 0.2248, 0.8395, 0.1013], ["N", "2i", 0.2369, 0.2378, 0.0945], ["N", "2i", 0.2407, 0.8852, 0.9976], ["N", "2i", 0.2477, 0.1987, 0.4951], ["N", "2i", 0.2479, 0.7627, 0.9553], ["N", "2i", 0.249, 0.0456, 0.5362], ["N", "2i", 0.2557, 0.5755, 0.5], ["N", "2i", 0.2569, 0.2241, 0.3916], ["N", "2i", 0.2622, 0.2637, 0.9905], ["N", "2i", 0.2584, 0.6978, 0.5398], ["N", "2i", 0.266, 0.4158, 0.9514], ["N", "2i", 0.2608, 0.6196, 0.3966], ["N", "2i", 0.2642, 0.0895, 0.362], ["N", "2i", 0.2668, 0.7722, 0.3651], ["H", "2i", 0.1875, 0.9786, 0.67], ["H", "2i", 0.1994, 0.4282, 0.6209], ["H", "2i", 0.228, 0.3051, 0.7341], ["H", "2i", 0.2296, 0.8327, 0.7724], ["H", "2i", 0.315, 0.6276, 0.6864], ["H", "2i", 0.2901, 0.0453, 0.8019], ["H", "2i", 0.3269, 0.5397, 0.8087], ["H", "2i", 0.3243, 0.1335, 0.8847]], "relaxed_in": "r²SCAN+rVV10", "starting_structure": "a measured one from the Crystallography Open Database"}, "values": {"mean_charges_e": {"Cd": 1.37, "C": 1.08, "O": -1.26, "N": -0.44, "H": 0.64}, "charges_of_unlike_sites_e": {"N1": -0.77, "N2": -0.75, "N3": -0.21, "N4": -0.2, "N5": -0.1, "N6": -0.09, "N7": -0.68, "N8": -0.74, "N9": -0.12, "N10": -0.2, "N11": -0.13, "N12": -0.72, "N13": -0.71, "N14": -0.19, "N15": -0.76, "N16": -0.75}, "mean_basin_volumes_Å3": {"Cd": 15.4, "C": 6.2, "O": 17.5, "N": 12.5, "H": 1.8}}, "ground_state": {"method": "r²SCAN+rVV10", "program": "our DFT code", "energy_above_hull_meV_per_atom": 214, "magnetic_order": "none"}, "run_times": {"this_property": ["Our DFT code, r²SCAN+rVV10 single point with Bader charges (68 atoms, 72 k-points): 55 s on 16 vCPUs (AMD EPYC)."]}}